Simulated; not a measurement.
{"formula": "BaAg2Te2", "space_group": "Pnma", "property": "vacancy", "of": {"defect": "Te vacancy", "site": ["Te", "4c", 0.3149, 0.25, 0.5196], "charge": 0}, "method": {"name": "r²SCAN+rVV10 supercell, relaxed in a fixed cell", "program": "our DFT code", "known_error": "In 25 pure metals the vacancy's energy was 0.3 eV from the measured one on average and up to 1.1 eV off, and five vacancies other than O's in compounds with a gap were 0.2 to 1.1 eV too low; no alloy or metallic compound was checked, and of magnetic compounds only two oxides, whose O vacancies were 0.3 and 0.9 eV too high."}, "notes": ["It is in a supercell of 60 atoms that repeats every 10.9 Å.", "In the compound the chemical potential of Te is at most its element's, and wherever it is lower, the vacancy costs less by as much.", "Only the neutral defect was calculated, though in a crystal with a gap a charged one may cost less.", "An element's sites are numbered in the order in which the structure lists them.", "The values leave out spin–orbit coupling.", "The remaining notes are on the crystal's structure and ground state.", "r²SCAN+rVV10 puts Cu's and Ag's filled d levels too high, so such a compound's gap is typically 0.6 to 1.1 eV too narrow, and can close.", "With spin–orbit coupling a gap in r²SCAN+rVV10 is usually too narrow, so it needn't be nearer the real one than the gap without."], "caution": "The crystal's structure or ground state is in some doubt; see the notes after the results.", "structure": {"cell": {"a": 10.908, "b": 4.602, "c": 11.824}, "sites": [["Ag", "4c", 0.0566, 0.25, 0.0816], ["Ag", "4c", 0.0574, 0.25, 0.5475], ["Ba", "4c", 0.2543, 0.25, 0.8066], ["Te", "4c", 0.3149, 0.25, 0.5196], ["Te", "4c", 0.4794, 0.25, 0.1886]], "relaxed_in": "r²SCAN+rVV10", "starting_structure": "a calculated one from the Materials Project"}, "values": {"formation_energy_with_its_atom_put_in_its_element_eV": 2.0, "the_same_with_no_atom_moved_eV": 3.5, "element_as": "trigonal Te (space group P3_121)", "change_of_net_moment_muB": 0.0}, "ground_state": {"method": "r²SCAN+rVV10", "program": "our DFT code", "energy_above_hull_meV_per_atom": 0, "magnetic_order": "none"}, "notes_on_the_results": {"notes": ["Of the sites that DFT relaxed, the cheapest is Te1.", "Relaxing moves the nearest atoms: 4 Ag by 0.36 to 1.30 Å inwards. The distances that shorten by 0.4 Å or more, to under 3.6 Å, are 2 Ag–Ag from 3.25 to 2.79 Å, 2 Ag–Ag from 4.82 to 2.81 Å, 2 Ag–Ba from 4.08 to 3.58 Å and 1 Ag–Ag from 4.60 to 2.93 Å.", "The crystal's gap in r²SCAN+rVV10 is 1.10 eV, and the vacancy leaves no level deep in it, and no free electrons or holes. Its filled levels lie in the valence band or near it, so any electrons that it frees lie that low, which doesn't rule out a deep donor.", "A learned potential (PET-OMat) gave DFT its first guesses. It also pushed the atoms around this vacancy to look for other minima, and the lowest that it reached in that way led DFT to the same energy as another starting structure. From the undistorted crystal, DFT reached the same energy. Also relaxed: Te2 from its first guess, 0.50 eV higher (its largest move is Ag's 1.28 Å and its shortest new contact is Ag–Ag at 2.83 Å); Te2 from a pushed guess, 0.63 eV higher (its largest move is Ag's 2.74 Å and its shortest new contact is Ag–Ag at 2.80 Å).", "The remaining notes are on the crystal's structure and ground state.", "An estimate puts this formula's other structure higher. It rests on a stored DFT result in VASP's r²SCAN+rVV10, shifted by a fit to the scale of our DFT code's r²SCAN+rVV10. Only the shift depends on a structure that a learned potential relaxed.", "The ground state's band edges weren't searched for again with spin–orbit coupling, so its gap with that may be too wide."]}, "run_times": {"this_property": ["The learned potential PET-OMat, relaxations of a supercell with a vacancy (59 atoms, 2 defect positions): 69 s on 16 vCPUs (AMD EPYC).", "Our DFT code, r²SCAN+rVV10 relaxation in a fixed cell, 5 runs (4 k-points): from 29 s (59 atoms, 5 steps) to 73 s (60 atoms, 6 steps) on 16 vCPUs, summing to 4.3 min.", "Our DFT code, r²SCAN+rVV10 relaxation in a fixed cell, 2 runs (59 atoms, 4 k-points, 11 steps): 1.8 to 2.2 min each on 4 vCPUs (Intel Xeon 6975P-C).", "Our DFT code, r²SCAN+rVV10 single point, 10 runs: from 29 s to 72 s (both of those: 59 atoms, 4 k-points, spin-polarised) on 16 vCPUs, summing to 7.8 min.", "Our DFT code, r²SCAN+rVV10 single point, 4 runs (59 atoms, 4 k-points): from 48 s to 2.6 min (spin-polarised) on 4 vCPUs (Intel Xeon), summing to 6.8 min.", "Our DFT code, r²SCAN+rVV10 single point, 2 runs (59 atoms, 4 k-points, spin-polarised): 4 to 5 s each on one H100 GPU.", "Our DFT code, r²SCAN+rVV10 single point, 2 runs (20 atoms): 9 s (12 k-points) and 19 s (36 k-points) on 4 vCPUs.", "Together these used 4.3 vCPU-hours and 9 s of an H100.", "Its runs, timed or not, include those on the perfect crystal, but not any shared ones behind its element's energy."]}}